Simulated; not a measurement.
{"formula": "MgZr2N", "space_group": "R-3m", "property": "surface energy and work function", "of": {"face": "(1 0 -1 1)", "terminations": ["Mg, with Zr at 0.62 Å beneath it as cut", "Zr, with N at 0.79 Å beneath it as cut"]}, "method": {"name": "r²SCAN on a slab", "program": "dft", "known_error": "In our r²SCAN tests, work functions were 0.2 eV too low on average and up to 0.7 (37 faces of 16 crystals), and five elements' mean surface energies within 21% of measurement; compounds' are untested."}, "notes": ["The surface stress is rough: in our test on one face of a metal, it went from 0.8 to 1.9 N/m with the mesh and the thickness.", "The cut breaks 23.5 Zr–Zr (3.10 to 3.29 Å), 11.8 Mg–Zr (3.24 Å), 7.8 Mg–Mg (3.29 Å) and 7.8 Zr–N (2.26 Å) bonds per nm², for the two new faces together.", "The slab's two sides differ, so its energy and stress are their means, and any pair of numbers is in the order of the terminations.", "The slab is bare and stoichiometric. A learned potential (PET-OMat) chose its cut and starting positions, from which r²SCAN relaxed it, with its middle held. A reconstruction may have been missed, and no other thickness was tried."], "values": {"mean_surface_energy_J_per_m2": 1.73, "work_function_eV": [3.7, 3.27], "mean_tensile_surface_stress_averaged_over_directions_N_per_m": 1.6, "outer_atoms_move_out_from_slab_middle_A": [{"Mg": -0.09}, {"Zr": -0.24}]}, "structure": {"cell": {"a": 3.291, "c": 23.087}, "sites": [["Mg", "3a", 0, 0, 0], ["Zr", "6c", 0, 0, 0.2197], ["N", "3b", 0, 0, 0.5]], "relaxed_in": "r²SCAN", "starting_structure": "a calculated one from the Alexandria database", "slab": {"atoms": 24, "thickness_A": 17.0, "surface_cell": {"a": 3.29, "b": 7.93, "gamma": 102.0}}}, "ground_state": {"method": "r²SCAN", "program": "dft", "energy_above_hull_meV_per_atom": 62, "magnetic_order": "none"}, "notes_on_the_results": {"notes": ["Another cut of this face gives 1.72 J/m².", "The remaining notes are on the crystal's structure and ground state.", "The crystal's relaxation began in space group C2/m with 4 atoms in the primitive cell, and ended within 0.03 Å of the higher symmetry of space group R-3m."]}, "run_times": {"this_property": ["The learned potential PET-OMat, first guess at the structure, which DFT may not use (4 atoms): 11 s on 4 vCPUs (AMD EPYC).", "The learned potential PET-OMat, screening and relaxations of candidate slabs, 3 runs (at most 112 atoms): from 24 s (1 face) to 2.1 min (13 faces) on 16 vCPUs (AMD EPYC), summing to 3.1 min.", "r²SCAN relaxation in a fixed cell (8 atoms, 121 k-points, cell with vacuum, 4 steps): 13 s on 4 vCPUs (AMD EPYC 9R45).", "r²SCAN relaxation in a fixed cell (24 atoms, 55 k-points, cell with vacuum, 5 steps): 57 s on 16 vCPUs (Intel Xeon).", "r²SCAN single point, 4 runs: from 22 s (8 atoms, 289 k-points, cell with vacuum) to 96 s (24 atoms, 119 k-points, cell with vacuum) on 4 vCPUs, summing to 4.0 min.", "r²SCAN relaxation in a fixed cell, 2 runs (cell with vacuum): 59 s (24 atoms, 55 k-points, 5 steps) and 70 s (48 atoms, 33 k-points, 7 steps) on 16 vCPUs (AMD EPYC).", "r²SCAN single point, 4 runs: from 16 s (4 atoms, 2,737 k-points) to 94 s (48 atoms, 68 k-points, cell with vacuum) on 16 vCPUs, summing to 3.5 min.", "Together these used 2.9 vCPU-hours.", "These runs were for 4 cuts of its faces together."]}}